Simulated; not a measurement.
{"formula": "Ho3Ir2Ge3", "space_group": "Cmcm", "property": "optical response and colour of a metal", "method": {"name": "r²SCAN", "program": "our DFT code", "known_error": "In our tests on 21 metals, its reflectance near 633 nm missed the measured one by 4 percentage points in the median, but by 19 to 28 in copper, TiN and AuAl₂, and in an earlier test by 38 in VN."}, "notes": ["The spectrum is that of independent particles, without local fields or spin–orbit coupling. The free electrons' damping isn't calculated, but taken as 0.1 eV. The transitions between bands are smeared by 0.1 eV, and their lifetimes, which would smooth peaks and dips, are left out.", "A reflectance is a flat surface's at normal incidence, and the colour is that of its mirror reflection in daylight. They and ε are means over polarisations. The film is free-standing and has that mean ε, and the sunlight is AM1.5G. The sphere is far smaller than the wavelength, and a value for a range is a mean over photon energy. The dip is the lowest clear local minimum from 390 to 750 nm, and its place is only rough.", "The 4f electrons of Ho are held in the core, so every transition from or to them is missing.", "The lowest plasmon is taken as the first energy at which ε₁ rises through zero with an ε₂ under 2, or under 5 if that zero is sharp. The strongest peak of energy loss can lie far higher. Over 8 eV ε₁ often grazes zero, so the plasmon can be many eV wide, and another zero could have counted. Its energy hasn't been tested against measurement.", "The remaining notes are on the crystal's structure and ground state.", "Ho is calculated as trivalent, with its 4f electrons held in the core, so their moment and levels are left out. Its PAW file is pslibrary's, regenerated with an added f projector that was set by agreement with VASP.", "The ground state's values with spin–orbit coupling are our DFT code's without it, plus the changes that VASP finds in r²SCAN, since our DFT code can't add it with our PAW files that hold 4f electrons in the core."], "values": {"unscreened_plasma_energy_of_free_electrons_eV": 3.07, "least_unscreened_plasma_energy_over_polarisations_eV": 2.39, "polarisation_of_plasmon_and_onset": "along a", "lowest_plasmon_eV": 16.87, "interband_onset_eV": null, "reflectance_percent": {"450 nm": 43, "550 nm": 40, "633 nm": 47, "650 nm": 47}, "permittivity_at_633_nm": {"ε1": 1.9, "ε2": 15}, "dip_in_reflectance": {"wavelength_nm": 540, "reflectance_percent": 40}, "interband_ε2": {"0.5 eV": 39, "0.75 eV": 39, "1 eV": 23, "1.25 eV": 21, "1.5 eV": 19, "2 eV": 14, "3 eV": 14, "5 eV": 9.2}, "colour_CIELAB": {"L*": 70, "a*": 6, "b*": -1, "C*": 6}, "sunlight_absorbed_by_an_opaque_piece_percent": 50, "daylight_through_a_10_nm_film_percent": 35, "width_of_hyperbolic_range_eV": 0.0, "absorption_of_a_small_sphere_in_water_um2_per_um3": {"400 to 700 nm": 14, "700 to 1350 nm": 6.5}, "mean_interband_ε2_from_800_to_2500_nm": 27}, "structure": {"cell": {"a": 4.28, "b": 10.382, "c": 14.205}, "sites": [["Ho", "4c", 0, 0.142, 0.25], ["Ho", "8f", 0, 0.4148, 0.11], ["Ir", "8f", 0, 0.3003, 0.6023], ["Ge", "4c", 0, 0.8433, 0.25], ["Ge", "8f", 0, 0.1236, 0.0353]], "relaxed_in": "r²SCAN", "starting_structure": "a calculated one from the Materials Project"}, "ground_state": {"method": "r²SCAN", "program": "our DFT code", "energy_above_hull_meV_per_atom": 3, "magnetic_order_without_4f_moments": "none"}, "notes_on_the_results": {"notes": ["The free electrons' plasma energy is 3.07 eV (4.0 along a, 2.4 along b and 2.5 along c). The plasmon is given for light polarised along a, where the crystal conducts best. That polarisation's ε₁ first rises through zero at 1.55 eV, but with an ε₂ of 17 that is too damped to count as a plasmon. The lowest zero that is sharp, or has little loss, is the plasmon at 16.87 eV.", "Up to 8 eV, the mean ε₂ of the transitions between bands has a local peak of 14 at 2.9 eV. For light polarised along a, the ε₂ of the transitions between bands is already over 1 at 0.3 eV, the lowest energy that is looked at, so no onset is given. A clear window, in which it stays under 1 just above the plasmon, is looked for only where the plasmon lies under 5 eV.", "At 633 nm, depending on the polarisation, it reflects 49% along a, 41% along b and 51% along c, a contrast of 9 points by the unrounded values.", "The absorption of a small sphere of it in water has no strong, clear peak between 0.5 and 5 eV, but rises to 48 μm² per μm³ by 5 eV. The sphere's plasmon needs ε₁ near −3.5 and a small ε₂.", "From 0.34 eV to 1.68 eV, ε₁ is negative for one polarisation and positive for another, and that is the widest of several such stretches. But to count as hyperbolic it has to be larger in size than ε₂ in both, and no such range is 0.05 eV wide. Within that stretch it comes nearest at 0.56 eV, where ε is −30 + 46i along a, 19 + 47i along b and 1.9 + 38i along c."]}, "run_times": {"this_property": ["Our DFT code, r²SCAN single point with independent-particle optics (16 atoms, 240 k-points, 141 empty bands, k·p interpolation between the k-points): 34 min on 16 vCPUs (AMD EPYC)."]}}